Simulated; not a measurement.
{"formula": "Na3BiMg2O6", "space_group": "C2/m", "property": "elastic stiffness", "method": {"name": "r²SCAN, from the stresses under strains of about 1% with the atoms relaxed, at 0 K", "program": "dft", "known_error": "In our tests of r²SCAN on semiconductors and insulators without moments, the bulk modulus was typically 6% from the measured one (167 crystals), and the shear modulus 4%, mostly too high (57)."}, "notes": ["The constants are the independent ones, in Voigt's notation, with x along a and y in the plane of a and b.", "The first three moduli are a polycrystal's, as Hill's means of Reuss's and Voigt's bounds, and they give the sound speeds and the Debye temperature. The hydrostatic bulk modulus is a single crystal's, in the limit of zero pressure. The minimum conductivity is Cahill's estimate of what vibrations alone would carry in the same solid fully disordered, at high temperature, and isn't the crystal's.", "An elastically stable crystal can still have unstable vibrations.", "The values leave out spin–orbit coupling.", "The remaining notes are on the crystal's structure and ground state.", "The gap in r²SCAN is typically 20 to 30% too narrow, by our tests."], "values": {"bulk_modulus_GPa": 99.7, "shear_modulus_GPa": 69.3, "young_modulus_GPa": 169, "poisson_ratio": 0.22, "elastically_stable": true, "elastic_constants_GPa": {"C11": 225, "C12": 62.0, "C13": 38.3, "C22": 225, "C23": 39.1, "C33": 178, "C44": 54.6, "C55": 55.0, "C66": 80.9, "C15": 2.0, "C25": -1.1, "C35": 0.9, "C46": -0.9}, "density_g_per_cm3": 5.09, "hydrostatic_bulk_modulus_GPa": 98.5, "bulk_modulus_bounds_GPa": [98.5, 101], "shear_modulus_bounds_GPa": [67.9, 70.7], "universal_anisotropy_index": 0.23, "bulk_over_shear_modulus": 1.44, "young_moduli_along_x_y_z_GPa": [203, 203, 168], "linear_compressibilities_along_x_y_z_per_TPa": [2.91, 2.88, 4.35], "longitudinal_sound_speed_km_per_s": 6.14, "transverse_sound_speed_km_per_s": 3.69, "mean_sound_speed_km_per_s": 4.08, "debye_temperature_K": 538, "minimum_lattice_thermal_conductivity_W_per_m_K": 1.5}, "structure": {"cell": {"a": 5.426, "b": 9.402, "c": 5.7, "beta": 108.42}, "sites": [["Na", "2a", 0, 0, 0], ["Na", "4g", 0, 0.3278, 0], ["Bi", "2d", 0, 0.5, 0.5], ["Mg", "4h", 0, 0.1664, 0.5], ["O", "4i", 0.2395, 0, 0.7088], ["O", "8j", 0.2346, 0.3348, 0.7085]], "relaxed_in": "r²SCAN", "starting_structure": "a calculated one from the Materials Cloud three-dimensional crystals database, as copied in the data set Massive Atomic Diversity"}, "ground_state": {"method": "r²SCAN", "program": "dft", "energy_above_hull_meV_per_atom": 0, "magnetic_order": "none"}, "run_times": {"this_property": ["r²SCAN relaxation in a fixed cell for the elastic constants, 9 runs (12 atoms, 135 k-points): from 7 s to 15 s (both of those: 4 steps) on 16 vCPUs (AMD EPYC), summing to 88 s."]}}